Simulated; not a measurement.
{"formula": "Cs2SeO4", "space_group": "Pnma", "property": "electronic permittivity and Born charges", "method": {"name": "HSE06 perturbation theory, with the ions held, on the structure from r²SCAN", "program": "dft", "known_error": "In our tests of HSE06 on 19 crystals without moments, the electronic permittivity was typically 2% from the measured one, and at worst 35% too low."}, "notes": ["The indices and the reflectance, at normal incidence, hold well below the gap and above the vibrations, and the polarisability is by Clausius and Mossotti's relation. A single permittivity is a mean over directions, and the single index and the reflectance follow from the mean electronic permittivity. The principal indices are listed lowest first, and the birefringence is their spread.", "Tensors have x along a and y in the plane of a and b, and a Born tensor is that of the atom at its site's listed position, with a row for each direction of the field. An element's sites are numbered in the structure's order.", "The structure's stability wasn't tested in HSE06.", "The remaining notes are on the crystal's structure and ground state.", "The gap in r²SCAN is typically 20 to 30% too narrow, by our tests."], "caution": "The crystal's structure or ground state is in some doubt; see the notes after the results.", "values": {"electronic_permittivity": 2.51, "refractive_index": 1.58, "principal_refractive_indices": [1.583, 1.584, 1.586], "birefringence": 0.003, "reflectance_below_the_gap": 0.051, "electronic_polarisability_Å3_per_formula_unit": 12.2, "electronic_permittivity_tensor": [[2.51, 0, 0], [0, 2.51, 0], [0, 0, 2.51]], "born_charges_e": [{"site": "Cs1", "mean": 1.39, "tensor": [[1.35, 0, 0.01], [0, 1.39, 0], [0, 0, 1.43]]}, {"site": "Cs2", "mean": 1.34, "tensor": [[1.4, 0, 0], [0, 1.34, 0], [0.03, 0, 1.27]]}, {"site": "Se", "mean": 3.06, "tensor": [[3.0, 0, -0.02], [0, 3.12, 0], [0.03, 0, 3.05]]}, {"site": "O1", "mean": -1.46, "tensor": [[-1.22, 0, -0.2], [0, -1.21, 0], [-0.2, 0, -1.96]]}, {"site": "O2", "mean": -1.4, "tensor": [[-1.99, 0, 0.03], [0, -1.08, 0], [0, 0, -1.13]]}, {"site": "O3", "mean": -1.46, "tensor": [[-1.27, -0.22, 0.13], [-0.23, -1.78, 0.34], [0.09, 0.34, -1.33]]}]}, "measured": ["Measured: refractive index 1.595."], "structure": {"cell": {"a": 8.415, "b": 6.436, "c": 11.296}, "sites": [["Cs", "4c", 0.0114, 0.25, 0.2028], ["Cs", "4c", 0.3264, 0.25, 0.9094], ["Se", "4c", 0.2649, 0.25, 0.5808], ["O", "4c", 0.2011, 0.25, 0.4422], ["O", "4c", 0.4605, 0.25, 0.5858], ["O", "8d", 0.1955, 0.0405, 0.6477]], "relaxed_in": "r²SCAN", "starting_structure": "a measured one from the Crystallography Open Database"}, "ground_state": {"method": "r²SCAN", "program": "dft", "energy_above_hull_meV_per_atom": 0, "magnetic_order": "none"}, "notes_on_the_results": {"notes": ["The remaining notes are on the crystal's structure and ground state.", "Learned potentials relaxed some other structures of this formula and put them higher, and DFT didn't calculate them, so one may still be lower."]}, "run_times": {"this_property": ["HSE06 single point (28 atoms, 4 k-points): 13 s on 16 vCPUs (AMD EPYC).", "HSE06 DFPT permittivity and Born charges with their ground state (28 atoms, 4 k-points, further k-points of its own for the field's response): 78 s on 16 vCPUs (AMD EPYC).", "Together these used 24 vCPU-minutes."]}}